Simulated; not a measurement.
{"formula": "CaAu3Sb", "space_group": "P2_1/c", "property": "Mössbauer parameters", "of": {"nucleus": "121Sb"}, "method": {"name": "r²SCAN", "program": "dft", "known_error": "In our tests its isomer shifts missed 16 measured ones by 0.5 mm/s on average, and its quadrupole couplings missed 83 measured ones of various elements, three of them Sb's, by 10% in the median."}, "notes": ["The parameters are for atoms at rest. Velocities are for the γ ray of 37.13 keV. The coupling is eQVzz, for the ground level's tabulated quadrupole moment Q of −543 mb (Stone, IAEA, INDC(NDS)-0833, 2021).", "The isomer shift is against InSb, from the density at the nucleus by a straight line that is fitted to the measured shifts of 16 sites. In our tests that line put InSb itself at +0.47 mm/s, and not at zero. How well it ranks similar crystals hasn't been tested.", "Spin–orbit coupling is left out, which can move the gradients at and beside Au and Sb. In our tests it moved some heavy elements' by next to nothing, and Bi's in Bi₂Se₃ by over half.", "Where the asymmetry is near 1, the signs and Vzz's axis say little."], "structure": {"cell": {"a": 7.478, "b": 7.594, "c": 8.496, "beta": 114.16}, "sites": [["Ca", "4e", 0.1937, 0.0445, 0.2246], ["Au", "4e", 0.0149, 0.6765, 0.0533], ["Au", "4e", 0.2168, 0.072, 0.8626], ["Au", "4e", 0.3937, 0.1366, 0.6257], ["Sb", "4e", 0.3697, 0.7414, 0.54]], "relaxed_in": "r²SCAN", "starting_structure": "a calculated one from the Alexandria database"}, "values": {"sites": {"Sb": {"isomer_shift_mm_per_s": -0.7, "quadrupole_coupling_mm_per_s": 4.56, "Vzz_1e21_V_per_m2": -10.4, "asymmetry": 0.96, "Vzz_axis": "at 79° to its shortest bond (to Au)"}}}, "ground_state": {"method": "r²SCAN", "program": "dft", "energy_above_hull_meV_per_atom": 78, "magnetic_order": "none"}, "notes_on_the_results": {"notes": ["By Löwdin's projections, Sb's valence shell holds 1.75 s and 3.71 p electrons, of which the p orbital along the axis of Vzz holds 1.30 electrons, and the two across it 1.21 each on average. These counts move charge from anions to cations, so they compare only between sites with like neighbours, and to about 0.03 electron. In our tests an imbalance of under 0.2 electron followed the gradient poorly. In a few test crystals an s electron was worth about −19 mm/s of shift, and a p electron +1."]}, "run_times": {"this_property": ["r²SCAN single point with electric field gradients, 2 runs (20 atoms): 39 s (210 k-points) and 69 s (440 k-points) on 16 vCPUs (Intel Xeon).", "r²SCAN single point (20 atoms, 210 k-points): 74 s on 16 vCPUs (Intel Xeon).", "Together these used 49 vCPU-minutes."]}}